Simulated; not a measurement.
{"title": "On bare wurtzite ZnO(10-10), PCl₃ hands one Cl to one Zn atom, while the rest of it bonds to an O atom", "sort": "barrier of a ligand's transfer to an oxide", "process": "A model of a step in thermal atomic layer etching. Materials and reagents are varied systematically, so this pair needn't be a known or workable etch.", "equation": "O* + PCl₃ → O–PCl₂* + Cl*", "notation": "A star marks what is bound to the surface. Each gas is the one written molecule, though some would condense or form dimers, as those of Al and Ga do strongly.", "surface": "bare wurtzite ZnO(10-10). The reacting atom is one of the top Zn atoms, chosen for its low coordination. It starts with 3 O as neighbours. Only paths that hand the ligand to that atom were searched.", "series": [{"series": "On oxides, PCl₃ hands one Cl to a metal atom, while the rest of it bonds to an O atom", "what_changes": "the surface", "here": "bare wurtzite ZnO(10-10)"}, {"series": "On bare wurtzite ZnO(10-10), a reagent hands one Cl to one Zn atom, while the rest of it bonds to an O atom", "what_changes": "the reagent", "here": "PCl₃"}], "method": {"slab": "The slab was cut from the bulk crystal, with 4 bilayers, of which the lowest 2 are held. Its back is bare and relaxed. For this record DFT relaxed all but the 64 held atoms of the slab's 128 (Zn₆₄O₆₄), in a periodic cell of 12.23 by 12.23 Å at 116° (1.34 nm²) that is 27.5 Å high.", "dft": "Plane-wave PAW DFT, with a cutoff of 540 eV (around which the plane waves fade out), the Γ point alone, Gaussian smearing of 0.02 eV and a dipole correction. Each gas is one molecule in a box, at the same cutoff. Structures were converged on r²SCAN+rVV10's own forces, to 0.03 eV/Å unless a doubt says otherwise, by our optimiser, in which a learned potential only chooses the next point. Each energy is then a single point with a search for lower electronic states, magnetic ones included. The values in HSE06-D3(BJ), rev-vdW-DF2, RPBE and ωB97M-V are such single points on r²SCAN+rVV10's structures, and not those methods' own minima or saddles. RPBE has no dispersion term, so can put a state that dispersion binds, as it does a large adsorbed molecule, far too high.", "search": "Paths were searched with the potential PET-MAD (PET-MAD-S 1.6, learned from r²SCAN without spin), with D3(BJ) added. From 24 choices of reacting atoms it relaxed 210 poses with the bonds half made, tried to climb from 35 of them to saddles, and drove the bonds from 20 other starts, and found 12 paths, repeats included. The choices were of these sorts: P goes to a bridging O of the same Zn atom; P goes to a bridging O that isn't bonded to that Zn atom. One of the lowest paths was then tried in DFT. A lower path, or another reaction altogether, may exist. Any barrier between the gas and the path's start wasn't searched for in DFT.", "zero_point_terms": "They are harmonic, from the vibrations of 10 atoms at and around the reacting bonds, with all the others held."}, "known_errors": ["This sort of step hasn't been checked against measurements on surfaces.", "A search with twice the effort and another seed led DFT to a highest saddle or a product over 0.1 eV lower in 8 of 28 repeated cases (by up to 1.19 eV), and to another sort of outcome in 3. On bare oxides alone, it found a lower one in 4 of 7. A finer k-mesh changed 14 cases' energies by 0.003 eV on average (0.4% of their mean size), and by at most 0.01.", "Molecules and crystals passed our check of the changes between like cases, against measured or tabulated enthalpies, which include the vibrations that these energies lack. r²SCAN+rVV10's mean errors, with their shares of the enthalpies' mean size, were 0.17 eV (5%) for 19 sublimations of halides, 0.10 eV (9%) for 13 gaseous dimers and adducts, 0.31 eV (33%) for 9 gas reactions that each exchange two to four F for Cl (half of it from InF₃ alone) and 0.33 eV (35%) for 4 reactions that form gaseous acetylacetonates. In the first two groups its values mostly lie above the enthalpies. On r²SCAN+rVV10's structures the four shares were 4, 8, 50 and 52% in HSE06-D3(BJ); 11, 10, 39 and 46% in rev-vdW-DF2; 43, 42, 41 and 53% in RPBE; 4, 5, 35 and 24% in ωB97M-V.", "Energies are electronic ones, extrapolated to no smearing, with no zero-point, thermal or entropy terms and no spin–orbit coupling. They hold for this slab and coverage, and the slab's size wasn't varied for this case.", "Products in which the halogen has also taken the site of one of the surface's O weren't sought, so the series leave out the few that turned up. "], "doubts": ["Some of these results are doubtful; see the notes after them."], "reacting_bonds": {"site_and_mechanism": "P goes to a bridging O of the same Zn atom", "bonds_to_form": ["Cl131–Zn115", "P129–O123"], "bonds_to_break": ["P129–Cl131"], "bonds_free_to_break_or_stay": ["O123–Zn115"]}, "outcome": "No barrier was found along this path. DFT followed it downhill to the reacted state. It starts 0.33 eV below the reactants apart, with the gas's nearest atom 3.6 Å from one of the surface's.", "values": [{"quantity": "barrier from the path's start to its end", "definition": "No saddle was found, in r²SCAN+rVV10. The other methods didn't test that.", "eV": {"r²SCAN+rVV10": 0.0}}, {"quantity": "reaction energy", "definition": "The energy of the path's end less that of the reactants apart. It's negative where the step releases energy. The product is the minimum in which this path ends, and may not be the lowest.", "eV": {"r²SCAN+rVV10": -2.97, "HSE06-D3(BJ)": -3.07, "rev-vdW-DF2": -2.6, "RPBE": -1.59, "ωB97M-V": -3.1}, "agreement": "The slab's 4 methods with dispersion agree on the sign, and span 0.50 eV, or 17% of r²SCAN+rVV10's value. RPBE, without dispersion, has the same sign as r²SCAN+rVV10.", "zero_point_term_to_add_eV": {"r²SCAN+rVV10": 0.02}}], "notes": ["A separate search over sites and conformers found no product of this equation alone that lies more than 0.05 eV below this path's."], "states": {"about": "All of these are r²SCAN+rVV10's, unless a key names another method. An atom's number is its place in the cell, and a bonded neighbour is any atom within about 1.3 times the sum of the covalent radii, which at a saddle can be a mere contact. Energies count from the surface before the step, with any arriving gas far away. A slab's gap and edges are those of the whole thin slab at its k-points, surface states and underside included, so they aren't the material's own. Where a molecule has no bound empty level, its LUMO is a state of its box. The dipole is the whole cell's, and is positive where its positive end is on top.", "in_order": [{"state": "the surface before the step", "is": "a minimum", "lengths_Å": {"O123–Zn115": 1.84}, "bonded_neighbours_Å": {"Zn115": "O123 1.84, O107 1.91, O110 1.91", "O123": "Zn115 1.84, Zn99 1.91, Zn102 1.91"}, "bader_charges_e": {"Zn115": 1.25, "O123": -1.24}, "gap_eV": {"r²SCAN+rVV10": 1.26, "HSE06-D3(BJ)": 2.55}, "band_edges_from_the_vacuum_eV": {"r²SCAN+rVV10": {"highest_filled": -5.9, "lowest_empty": -4.64}, "HSE06-D3(BJ)": {"highest_filled": -6.71, "lowest_empty": -4.16}}, "dipole_e_Å": -0.02}, {"state": "the arriving gas", "is": "a molecule of PCl₃", "lengths_Å": {"P129–Cl131": 2.06}, "bonded_neighbours_Å": {"P129": "Cl131 2.06, Cl130 2.06, Cl132 2.06", "Cl131": "P129 2.06"}, "bader_charges_e": {"P129": 1.64, "Cl131": -0.55}, "homo_lumo_gap_eV": {"r²SCAN+rVV10": 5.21, "HSE06-D3(BJ)": 6.04}}, {"state": "the path's start", "is": "no minimum, but the point from which DFT's free relaxation began, as the potential's search placed it", "energy_eV": -0.33, "lengths_Å": {"Cl131–Zn115": 3.59, "P129–O123": 3.58, "P129–Cl131": 2.07, "O123–Zn115": 1.85}}, {"state": "the path's end", "is": "a minimum", "energy_eV": -2.97, "lengths_Å": {"Cl131–Zn115": 2.29, "P129–O123": 1.56, "P129–Cl131": 3.05, "O123–Zn115": 2.96}, "bonded_neighbours_Å": {"Zn115": "O107 1.95, O110 1.97, O128 2.13, Cl131 2.29", "O123": "P129 1.56, Zn99 2.07, Zn102 2.10", "P129": "O123 1.56, Cl132 2.09, Cl130 2.29", "Cl131": "Zn115 2.29, Zn118 2.47"}, "bader_charges_e": {"Zn115": 1.29, "O123": -1.48, "P129": 1.83, "Cl131": -0.6, "sum over the atoms from the gas": 0.17}, "gap_eV": {"r²SCAN+rVV10": 1.31, "HSE06-D3(BJ)": 2.61}, "dipole_e_Å": -0.19, "other_bonds_since_the_reactants": "Zn114–Cl130, Zn115–O128 and Zn118–Cl131 formed"}]}, "structures": {"about": "Positions in Å of the reacting groups and the atoms that hold them, with the vacuum along +z. The minima and saddles are r²SCAN+rVV10's. The slab is periodic in its plane, so two bonded atoms may be printed a cell apart.", "the path's start": "Zn99 -1.02 8.23 14.51; Zn102 -2.72 5.50 14.51; O107 -3.77 9.92 14.38; O110 -5.46 7.20 14.38; Zn114 0.49 5.39 14.98; Zn115 -3.92 8.13 15.05; Zn118 -5.63 5.39 14.98; O123 -2.37 7.17 15.37; O128 -6.80 9.92 15.33; P129 -2.02 6.98 18.92; Cl130 -0.68 8.52 19.13; Cl131 -3.77 8.04 18.64; Cl132 -2.25 6.43 20.90", "the path's end": "Zn99 -1.01 8.27 14.42; Zn102 -2.80 5.40 14.34; O107 -3.79 9.88 14.48; O110 -5.53 7.19 14.21; Zn114 0.45 5.44 15.25; Zn115 -4.89 8.58 15.44; Zn118 -5.64 5.56 15.30; O123 -2.33 7.09 15.49; O128 -6.63 9.79 15.18; P129 -2.34 6.82 17.03; Cl130 -0.12 6.39 17.36; Cl131 -5.37 7.15 17.16; Cl132 -2.31 8.75 17.82"}, "notes_on_the_results": {"doubts": ["Off the path, the search met a minimum at -2.91 eV in r²SCAN+rVV10, in which bonds have already changed (Zn113–Cl130 and Zn114–Cl130 formed, and P129–Cl130 parted). So there may be an easier way, and no value counts from it."]}, "run_times": ["search for a molecule's low forms with the learned potential OrbMol-v2 (4 atoms): 13 s on 8 vCPUs (Intel Xeon).", "search for the step's paths with the learned potential PET-MAD and D3(BJ) (132 atoms): 2,413 s on 16 vCPUs (AMD EPYC).", "r²SCAN+rVV10 relaxation, with the learned potential PET-MAD choosing the steps, 7 runs (128 to 132 atoms): 37 to 66 s each on 16 vCPUs (AMD EPYC, Intel Xeon).", "r²SCAN+rVV10 single point, with a search for lower electronic states, 9 runs (128 to 132 atoms): 63 to 220 s each on 16 vCPUs (AMD EPYC, Intel Xeon).", "r²SCAN+rVV10 relaxation of a molecule in the DFT code, with the learned potential PET-MAD choosing the steps (4 atoms): 23 s on 8 vCPUs (AMD EPYC).", "r²SCAN+rVV10 single point of a molecule in the DFT code, with a search for lower electronic states (4 atoms): 28 s on 8 vCPUs (AMD EPYC).", "r²SCAN+rVV10 search for saddles and their ends in the DFT code, with the learned potential PET-MAD choosing the steps (132 atoms): 263 s on 16 vCPUs (AMD EPYC).", "search for the lowest product with the learned potential PET-MAD and D3(BJ) (132 atoms): 236 s on 16 vCPUs (Intel Xeon).", "rev-vdW-DF2 single point of a molecule in the DFT code, with a search for lower electronic states (4 atoms): 19 s on 8 vCPUs (Intel Xeon).", "RPBE single point of a molecule in the DFT code, with a search for lower electronic states (4 atoms): 11 s on 8 vCPUs (Intel Xeon).", "HSE06-D3(BJ) single point of a molecule in the DFT code, with a search for lower electronic states (4 atoms): 16 s on 8 vCPUs (AMD EPYC).", "ωB97M-V single point of a molecule in the DFT code, with a search for lower electronic states (4 atoms): 55 s on 8 vCPUs (Intel Xeon).", "rev-vdW-DF2 single point, with a search for lower electronic states (128 atoms): 66 s on 16 vCPUs (AMD EPYC).", "RPBE single point, with a search for lower electronic states (128 atoms): 46 s on 16 vCPUs (AMD EPYC).", "HSE06-D3(BJ) single point, with a search for lower electronic states (128 atoms): 14 s on one H100.", "ωB97M-V single point, with a search for lower electronic states (128 atoms): 30 s on one H100.", "rev-vdW-DF2 single points on 2 structures in the DFT code, with a search for lower electronic states (132 atoms): 229 s on 16 vCPUs (Intel Xeon).", "RPBE single points on 2 structures in the DFT code, with a search for lower electronic states (132 atoms): 138 s on 16 vCPUs (Intel Xeon).", "HSE06-D3(BJ) single points on 2 structures in the DFT code, with a search for lower electronic states (132 atoms): 720 s on 16 vCPUs (Intel Xeon).", "ωB97M-V single points on 2 structures in the DFT code, with a search for lower electronic states (132 atoms): 1,582 s on 16 vCPUs (AMD EPYC).", "r²SCAN+rVV10 force constants by finite differences in the DFT code, 3 runs (128 to 132 atoms): 401 to 879 s each on 16 vCPUs (AMD EPYC, Intel Xeon).", "r²SCAN+rVV10 force constants by finite differences in the DFT code (4 atoms): 55 s on 8 vCPUs (AMD EPYC)."]}